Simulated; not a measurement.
{"defect": "a vacancy of O", "place": "5.3 Å into the β-Ga₂O₃ from interface 1, β-Ga₂O₃(010) under amorphous SiO₂", "stack": "amorphous SiO₂ on β-Ga₂O₃(010)", "series": ["the O vacancy in a stack of amorphous SiO₂ on β-Ga₂O₃(010), by its depth at interface 1, β-Ga₂O₃(010) under amorphous SiO₂"], "model": "The clean cell has 280 atoms and is 12.2 × 11.6 Å in the plane. It repeats 12 Å of β-Ga₂O₃ and 13 Å of amorphous SiO₂, with no vacuum. The periodic stack has 12 Å of β-Ga₂O₃(010), at its own lattice, and 13 Å of amorphous SiO₂, with two abrupt interfaces and no hydrogen. The glass was melted and quenched between the crystal's faces, with springs to keep the crystal whole, on the learned potential NEP89, and then annealed on the learned potential PET-MAD, while a restraint kept the layers from polarising along the normal. This one was chosen from 10 that r²SCAN relaxed, by their energies, gaps, built-in fields and odd coordinations. r²SCAN aged it by keeping whichever of 350 local disturbances lowered it, and relaxed its atoms and its period. In r²SCAN the clean stack has filled states on the interfaces' O up to 0.9 eV over the crystal's valence edge, which can take a hole from a defect. It is one model of many possible local structures.", "method": "Plane-wave PAW DFT in our DFT code, with waves that fade out about a cutoff of 510 eV and end at 561, the one k-point (¼, ¼, ¼) and 0.01 eV of Gaussian smearing. The meta-GGA r²SCAN and the screened hybrid HSE06 each relaxed all the atoms, at a fixed lattice. The learned potential PET-MAD, which knows no charge, relaxed 46 starts near this site and proposed 16 forms. Rough neutral single points, and then the relaxed states' orbitals, suggested which charges could be stable with the Fermi level between about -0.2 and 4.4 eV on HSE06's scale below. No charge past ±4 was tried, nor past ±2 in a cell that differs from the clean one only by an O atom or an added H. r²SCAN relaxed the likeliest forms, and some that were built by rule, with the charge +2, +1 or 0. In each charge that it held, it also relaxed any new form among the lowest two that another learned potential found from those forms and 32 or more distortions. That search had two rounds, whose starts and forms are counted together, repeats included. The second had more and other distortions, and handed up to twice as many forms to r²SCAN. HSE06 relaxed the lowest of them and further starts, with the charge +2, +1, 0 or −1. Each charge's lowest state was then solved again, in every functional, with a free spin and a search for lower electronic states. A charge counts only if it stays at the defect. Its periodic images are removed by this study's own solution of Komsa and Pasquarello's model, with a Gaussian charge and a fitted dipole between layers of calculated permittivity, lined up at the far atoms. As a check, HSE06 relaxed each state again in a cell of twice the area, without that search. A layer's band edges are calculated apart, in the same functional on a k-mesh, and lined up by the potential at its inner atoms. They are the bulk material's, and lack a thin layer's confinement, though a monolayer's are those of the lone sheet. A crystal's have r²SCAN's shift from spin–orbit coupling, which nothing else has, and a glass's lie in the tails of its bands. No energy has vibrations or temperature.", "known_errors": "Against 10 measured levels of dangling bonds at Si and SiC under SiO₂, HSE06 was 0.58 eV off on average (28% of the gap). That failed our check, as it did no better between like cases than predicting no change. On Si its +1/0 levels were on average 0.31 eV too low (28%), and its 0/−1 levels 0.13 eV too high (12%). On SiC those of a C adatom over a second-layer C, which may not be the measured centre, were 2.01 eV too high (62%). Against 46 measured levels of main-group defects in bulk crystals, placed in the middle of such stacks' channels, HSE06 gave a value for 43, and was 0.13 eV off on average (7% of the gap). That missed our marks, but beat predicting no change between like cases. Against 24 measured levels of transition metals placed likewise, HSE06 was 0.18 eV off on average (13% of the gap). That passed our check. Against 9 measured levels in insulators, which are less surely assigned, HSE06 gave a value for 7, and was 0.54 eV off on average (8% of the insulator's calculated gap), mostly too low. That missed our marks, but beat predicting no change between like cases. Against 36 measured valence offsets at insulators, HSE06 was 0.73 eV off on average (36% of their size), mostly too low. That missed our marks, but beat predicting no change between like cases. HSE06's isotropic hyperfine couplings were a median of 22% from 9 measured ones. That missed our marks, but beat predicting no change between like cases. This stack's HSE06 barrier for holes from β-Ga₂O₃ into amorphous SiO₂, as a mean over its interfaces, is 0.86 eV (86%) under the median of 3 laboratories' measurements, which span 0.8 eV. A 4×4 k-mesh moved r²SCAN's formation energies of seven defects by up to 0.03 eV (about 1%) in a stack on Si that is 12 Å wide, and a Si vacancy's by 0.18 eV (about 5%) in one of 11 Å. The search for forms had one round unless the method says two, and it can miss a lower one, above all in a glass. After one round, a harder search put some charge over 0.1 eV lower in r²SCAN in 18 of 70 random defects, by 0.55 eV on average (19% of those formation energies) and up to 1.3. After two, a third round did so in 8 of 50 others, by 0.47 eV on average (23% of those formation energies) and up to 1.0. A state with fewer than two unpaired electrons had our DFT code's light search for lower electronic states, and its standard one lowered none of 180 such states. In 139 defects, VASP's r²SCAN levels on the same structures differed by 0.02 eV on average (0.8% of the first layer's HSE06 gap).", "notes": ["In charge 0 the atoms ended in different forms in HSE06 and r²SCAN, so part of their difference is one of structure."], "conventions": "Edges, levels and orbitals count from each functional's own valence edge of β-Ga₂O₃, where that layer comes nearest to the defect. A formation energy has the Fermi level there, and exchanges atoms with O₂ molecules. Atoms keep their numbers in the clean stack. The near atoms' places count from the defect's centre, with z across the layers. Each is at its periodic image nearest that, so a bond may cross the cell's edge. An IAO charge is an atom's charge in our DFT code's intrinsic atomic orbitals. A distortion includes any shift of whole layers against each other, which so small a cell can exaggerate.", "the_site_in_the_clean_stack_in_HSE06": {"atoms": [{"atom": "O73", "bonds_angstrom": ["Ga 1.830", "Ga 1.900", "Ga 1.905"], "bond_angles_degrees": [101.2, 122.0, 124.5], "iao_charge": -0.77}], "distances_between_its_neighbours_angstrom": [2.94, 3.26, 3.3]}, "band_edges_eV": {"HSE06": {"β-Ga₂O₃": {"valence": 0.0, "conduction": 4.19}, "amorphous SiO₂": {"valence": -0.44, "conduction": 7.04}}, "HISS": {"β-Ga₂O₃": {"valence": 0.0, "conduction": 5.35}, "amorphous SiO₂": {"valence": -0.45, "conduction": 8.09}}, "TASK": {"β-Ga₂O₃": {"valence": 0.0, "conduction": 4.22}, "amorphous SiO₂": {"valence": -0.51, "conduction": 7.99}}, "r²SCAN": {"β-Ga₂O₃": {"valence": 0.0, "conduction": 3.02}, "amorphous SiO₂": {"valence": -0.44, "conduction": 5.92}}, "G₀W₀ from HSE06, in the bulk crystal, on HSE06's scale, with no like correction to the defect's levels": {"known_error": "G₀W₀'s edges aren't shown to be better than the hybrids'. It has no vertex terms or vibrations, its gap of Si is 1.41 eV, or 26% over the 1.12 measured at room temperature, and a start from r²SCAN made seven crystals' gaps 6 to 15% narrower.", "β-Ga₂O₃": {"valence": -1.09, "conduction": 4.38}}}, "lowest held charges as the Fermi level rises through the gap of β-Ga₂O₃": {"HSE06": ["+2", "0"], "HISS": ["+2", "0"], "TASK": ["+2", "0"], "r²SCAN": ["+2", "0"]}, "charge_transition_levels": [{"charges": "+2/+1", "eV": {"HSE06": 3.23, "HISS": 3.97, "TASK": 2.38, "r²SCAN": 2.24}, "against β-Ga₂O₃": {"in the gap": ["HSE06", "HISS", "TASK", "r²SCAN"]}, "in_HSE06": {"both_charges_can_be_the_lowest": false, "mass_weighted_distortion_angstrom_root_u": 11.7, "note": "The two charges differ in their bonds, so the distortion and any relaxation energy include that rebonding, which may have a barrier.", "from the edges of β-Ga₂O₃, eV": {"over_valence": 3.23, "under_conduction": 0.96}, "from the edges of amorphous SiO₂, eV": {"over_valence": 3.67, "under_conduction": 3.8}, "at the fixed atoms of charge +1": {"vertical_level_eV": 1.18, "relaxation_energy_eV": 2.05}, "eV in a cell of twice the area": 3.2}}, {"charges": "+2/0", "eV": {"HSE06": 2.89, "HISS": 3.59, "TASK": 2.14, "r²SCAN": 1.98}, "against β-Ga₂O₃": {"in the gap": ["HSE06", "HISS", "TASK", "r²SCAN"]}, "in_HSE06": {"both_charges_can_be_the_lowest": true, "mass_weighted_distortion_angstrom_root_u": 15.8, "note": "The two charges differ in their bonds, so the distortion and any relaxation energy include that rebonding, which may have a barrier.", "from the edges of β-Ga₂O₃, eV": {"over_valence": 2.89, "under_conduction": 1.3}, "from the edges of amorphous SiO₂, eV": {"over_valence": 3.33, "under_conduction": 4.14}, "eV in a cell of twice the area": 2.86}}, {"charges": "+1/0", "eV": {"HSE06": 2.55, "HISS": 3.22, "TASK": 1.91, "r²SCAN": 1.71}, "against β-Ga₂O₃": {"in the gap": ["HSE06", "HISS", "TASK", "r²SCAN"]}, "in_HSE06": {"both_charges_can_be_the_lowest": false, "mass_weighted_distortion_angstrom_root_u": 8.5, "note": "The two charges differ in their bonds, so the distortion and any relaxation energy include that rebonding, which may have a barrier.", "from the edges of β-Ga₂O₃, eV": {"over_valence": 2.55, "under_conduction": 1.64}, "from the edges of amorphous SiO₂, eV": {"over_valence": 2.99, "under_conduction": 4.48}, "at the fixed atoms of charge +1": {"vertical_level_eV": 3.97, "relaxation_energy_eV": 1.42}, "at the fixed atoms of charge 0": {"vertical_level_eV": 0.7, "relaxation_energy_eV": 1.85}, "eV in a cell of twice the area": 2.51}}], "U = E(q+1) + E(q−1) − 2E(q), in eV, by q": {"+1": {"HSE06": -0.68, "HISS": -0.75, "TASK": -0.46, "r²SCAN": -0.54}}, "charge_states": [{"charge": "+2", "formation_energy_eV": {"HSE06": -1.19, "HISS": -2.16, "r²SCAN": 0.83}, "in_HSE06": {"net_spin_moment_mu_B": 0, "atoms": [{"atom": "Ga37", "bonds_angstrom": {"O108": 1.795, "O67": 1.813, "O78": 1.814, "O106": 2.226}, "bond_angles_degrees": [82.6, 88.9, 109.7, 112.6, 117.6, 144.1], "iao_charge": 1.15, "iao_charge_in_the_clean_stack": 1.15}, {"atom": "Ga30", "bonds_angstrom": {"O110": 1.855, "O66": 1.874, "O65": 1.915, "O104": 1.945, "O85": 2.129}, "iao_charge": 1.15, "iao_charge_in_the_clean_stack": 1.13}, {"atom": "Ga46", "bonds_angstrom": {"O116": 1.884, "O109": 1.908, "O93": 1.936, "O85": 1.937, "O132": 1.951}, "iao_charge": 1.14, "iao_charge_in_the_clean_stack": 1.13}, {"atom": "Ga10", "bonds_angstrom": {"O275": 1.861, "O104": 1.903, "O117": 1.935, "O130": 1.981, "O145": 2.121}, "iao_charge": 1.15, "iao_charge_in_the_clean_stack": 1.14}, {"atom": "O110", "bonds_angstrom": {"Ga24": 1.842, "Ga30": 1.855, "Ga21": 1.977}, "bond_angles_degrees": [99.3, 122.5, 125.0], "iao_charge": -0.75, "iao_charge_in_the_clean_stack": -0.74}, {"atom": "Ga50", "bonds_angstrom": {"O114": 1.889, "O146": 1.945, "O99": 1.97, "O132": 2.058, "O265": 2.061}, "iao_charge": 1.16, "iao_charge_in_the_clean_stack": 1.15}, {"atom": "O93", "bonds_angstrom": {"Ga45": 1.909, "Ga46": 1.936, "Ga34": 2.026}, "bond_angles_degrees": [95.9, 124.7, 130.9], "iao_charge": -0.75, "iao_charge_in_the_clean_stack": -0.74}], "distances_across_the_defect_angstrom": {"Ga30–Ga46": 3.44, "Ga37–Ga30": 4.48, "Ga37–Ga46": 4.61}, "new_bonds_angstrom": {"Ga10–O145": 2.12, "Ga37–O106": 2.23, "Ga46–O132": 1.95, "Ga50–O265": 2.06}, "broken_bonds_angstrom": {"Ga10–O110": 2.45, "Ga50–O93": 2.45}, "largest_move_of_a_host_atom_angstrom": {"within 5 Å": 1.11, "beyond": 0.3}, "included_correction_for_periodic_images_eV": 0.28, "near_atoms_angstrom": {"Ga30": [0.25, -1.32, -1.71], "Ga46": [0.31, -1.52, 1.73], "O85": [0.65, -2.44, 0.06], "O65": [2.07, -0.81, -1.4], "O66": [-1.57, -1.69, -1.47], "O93": [2.12, -0.87, 1.56], "O108": [-2.19, 0.91, 1.46], "O109": [-1.56, -1.88, 1.58], "Ga37": [-2.1, 2.05, 0.07], "O78": [-2.27, 1.13, -1.48], "O116": [-0.1, -0.2, 3.01], "O104": [-0.05, 0.08, -3.03], "O74": [1.55, 2.25, -1.37], "O89": [1.55, 2.19, 1.6], "Ga33": [-2.58, -1.98, 0.05], "Ga29": [2.81, 0.92, -1.42], "O67": [-0.72, 3.23, 0.04], "Ga45": [2.85, 0.88, 1.77], "Ga34": [2.69, -2.19, 0.12], "O110": [0.77, -2.56, -2.99], "O132": [0.71, -2.77, 3.17], "Ga21": [2.71, -2.2, -3.02], "Ga10": [0.26, -0.84, -4.66], "O99": [2.89, -3.42, 1.7], "O106": [-3.03, 3.61, 1.36], "Ga50": [2.72, -2.4, 3.38], "O117": [2.18, -0.71, -4.46], "O130": [-1.51, -1.72, -4.52], "O146": [2.04, -1.05, 4.61], "Ga24": [0.08, -4.26, -3.16], "O114": [4.46, -1.68, 3.22], "O275": [0.7, -2.2, -5.86], "O145": [-0.33, 0.17, -6.43], "O265": [2.81, -3.78, 4.91]}}, "change of HSE06's formation energy in a cell of twice the area, eV": 0.07}, {"charge": "+1", "formation_energy_eV": {"HSE06": 2.05, "HISS": 1.81, "r²SCAN": 3.08}, "in_HSE06": {"net_spin_moment_mu_B": 1, "atoms": [{"atom": "Ga37", "bonds_angstrom": {"O108": 1.836, "O78": 1.84, "O67": 1.862}, "bond_angles_degrees": [105.2, 106.8, 108.4], "iao_charge": 0.87, "iao_charge_in_the_clean_stack": 1.15}, {"atom": "Ga30", "bonds_angstrom": {"O66": 1.89, "O110": 1.931, "O65": 1.938, "O104": 1.97, "O85": 2.078}, "iao_charge": 1.05, "iao_charge_in_the_clean_stack": 1.13}, {"atom": "Ga46", "bonds_angstrom": {"O116": 1.888, "O109": 1.906, "O85": 1.94, "O93": 1.954, "O132": 1.973}, "iao_charge": 1.09, "iao_charge_in_the_clean_stack": 1.13}, {"atom": "Ga50", "bonds_angstrom": {"O114": 1.888, "O146": 1.948, "O99": 1.966, "O132": 2.043, "O265": 2.122}, "iao_charge": 1.15, "iao_charge_in_the_clean_stack": 1.15}, {"atom": "O93", "bonds_angstrom": {"Ga45": 1.92, "Ga46": 1.954, "Ga34": 2.038}, "bond_angles_degrees": [96.0, 123.8, 129.1], "iao_charge": -0.75, "iao_charge_in_the_clean_stack": -0.74}], "distances_across_the_defect_angstrom": {"Ga30–Ga46": 3.26, "Ga37–Ga30": 3.3, "Ga37–Ga46": 3.63}, "new_bonds_angstrom": {"Ga46–O132": 1.97, "Ga50–O265": 2.12}, "broken_bonds_angstrom": {"Ga50–O93": 2.34}, "largest_move_of_a_host_atom_angstrom": {"within 5 Å": 0.38, "beyond": 0.09}, "hirshfeld_spins": {"Ga37": 0.4, "Ga30": 0.12, "O108": 0.06}, "hyperfine_couplings_MHz": [{"atom": "Ga37", "isotope": "Ga-69", "isotropic": 2102.7, "principal_values": [2023.0, 2023.9, 2261.2]}, {"atom": "Ga30", "isotope": "Ga-69", "isotropic": 194.6, "principal_values": [178.7, 179.8, 225.5]}, {"atom": "O108", "isotope": "O-17", "isotropic": -43.3, "principal_values": [-64.8, -32.9, -32.3]}, {"atom": "O78", "isotope": "O-17", "isotropic": -40.5, "principal_values": [-61.3, -30.4, -29.9]}], "localised_orbitals": [{"eV": 1.73, "spin": "up", "filling": 1.0, "share_on_the_near_atoms": 0.9, "largest_shares": {"Ga37": 0.38, "Ga30": 0.1, "O108": 0.07, "O78": 0.07}}, {"eV": 3.63, "spin": "down", "filling": 0.0, "share_on_the_near_atoms": 0.8, "largest_shares": {"Ga37": 0.3, "Ga30": 0.11, "Ga46": 0.05, "O108": 0.05}}], "included_correction_for_periodic_images_eV": 0.08, "near_atoms_angstrom": {"Ga37": [-1.16, 1.34, -0.07], "Ga30": [0.24, -1.25, -1.56], "Ga46": [0.29, -1.48, 1.69], "O85": [0.67, -2.47, 0.06], "O65": [2.12, -0.83, -1.39], "O66": [-1.59, -1.72, -1.46], "O108": [-2.17, 1.03, 1.43], "O93": [2.15, -0.89, 1.59], "O109": [-1.57, -1.88, 1.56], "O78": [-2.25, 1.18, -1.55], "O104": [-0.04, 0.09, -2.98], "O116": [-0.11, -0.18, 3.0], "O74": [1.57, 2.24, -1.38], "O89": [1.57, 2.18, 1.6], "O67": [-0.66, 3.13, 0.04], "Ga29": [2.84, 0.91, -1.41], "Ga33": [-2.61, -2.01, 0.05], "Ga45": [2.87, 0.88, 1.77], "Ga34": [2.71, -2.21, 0.14], "O110": [0.73, -2.49, -2.96], "O132": [0.7, -2.74, 3.15], "O99": [2.89, -3.43, 1.69], "Ga50": [2.7, -2.36, 3.33], "O146": [2.03, -1.04, 4.6], "O114": [4.46, -1.68, 3.2], "O265": [2.8, -3.77, 4.91]}}, "change of HSE06's formation energy in a cell of twice the area, eV": 0.04}, {"charge": "0", "formation_energy_eV": {"HSE06": 4.6, "HISS": 5.03, "r²SCAN": 4.79}, "in_HSE06": {"net_spin_moment_mu_B": 0, "atoms": [{"atom": "Ga37", "bonds_angstrom": {"O108": 1.873, "O78": 1.88, "O67": 1.917, "Ga46": 2.666}, "bond_angles_degrees": [83.0, 99.5, 100.4, 103.1, 127.7, 130.3], "iao_charge": 0.79, "iao_charge_in_the_clean_stack": 1.15}, {"atom": "Ga30", "bonds_angstrom": {"O66": 1.902, "O110": 1.949, "O104": 1.968, "O65": 1.974, "O85": 2.019}, "iao_charge": 1.04, "iao_charge_in_the_clean_stack": 1.13}, {"atom": "Ga46", "bonds_angstrom": {"O116": 1.893, "O109": 1.963, "O93": 2.029, "O85": 2.089, "Ga37": 2.666}, "iao_charge": 0.82, "iao_charge_in_the_clean_stack": 1.13}], "distances_across_the_defect_angstrom": {"Ga37–Ga46": 2.67, "Ga30–Ga46": 2.82, "Ga37–Ga30": 3.18}, "new_bonds_angstrom": {"Ga37–Ga46": 2.67}, "largest_move_of_a_host_atom_angstrom": {"within 5 Å": 0.43, "beyond": 0.07}, "localised_orbitals": [{"eV": 1.14, "spin": "both", "filling": 1.0, "share_on_the_near_atoms": 0.88, "largest_shares": {"Ga37": 0.23, "Ga46": 0.2, "O108": 0.09, "Ga30": 0.06}}], "included_correction_for_periodic_images_eV": -0.01, "near_atoms_angstrom": {"Ga46": [0.13, -0.84, 1.22], "Ga37": [-1.04, 1.21, -0.01], "Ga30": [0.24, -1.25, -1.56], "O85": [0.7, -2.44, 0.0], "O65": [2.16, -0.84, -1.45], "O93": [2.13, -0.82, 1.56], "O66": [-1.6, -1.74, -1.5], "O109": [-1.54, -1.84, 1.49], "O108": [-2.22, 1.1, 1.44], "O78": [-2.19, 1.16, -1.49], "O116": [-0.14, -0.09, 2.94], "O104": [-0.02, 0.09, -2.99], "O74": [1.59, 2.24, -1.38], "O67": [-0.64, 3.09, 0.05], "O89": [1.6, 2.21, 1.62], "Ga33": [-2.62, -2.01, 0.02], "Ga29": [2.86, 0.91, -1.42], "O110": [0.73, -2.48, -2.99]}}, "change of HSE06's formation energy in a cell of twice the area, eV": -0.01}], "to_add_to_HSE06's_formation_energies_eV": {"with O from β-Ga₂O₃ that is in equilibrium with the element Ga": -3.27}, "charges_tried_and_not_held": {"HSE06": {"−1": "the charge or a change of bonds went elsewhere in the stack"}}, "agreement_of_the_functionals": {"formation_energies_of_one_sign": "2 of 3"}, "run_times": ["r²SCAN relaxation in our DFT code, 14 runs (279 to 280 atoms): 73 to 1,557 s each on 16 vCPUs (AMD EPYC, Intel Xeon).", "search of the defect's forms with the learned potential PET-MAD, 2 runs (279 atoms): 259 to 268 s each on 16 vCPUs (AMD EPYC, Intel Xeon).", "r²SCAN single point with a search for lower states in our DFT code, 4 runs (279 to 280 atoms): 136 to 582 s each on 16 vCPUs (AMD EPYC, Intel Xeon 6975P-C).", "r²SCAN rough single points on the proposed forms in our DFT code, 4 runs (279 atoms): 113 to 376 s each on 16 vCPUs (AMD EPYC, Intel Xeon).", "relaxations with a learned potential, and not DFT, 6 runs (279 atoms): 6 to 17 s each on one shared H100.", "HSE06 relaxation in our DFT code, 4 runs (279 to 280 atoms): 521 to 1,172 s each on 16 vCPUs (AMD EPYC, AMD EPYC 9755, Intel Xeon).", "HSE06 single point with a search for lower states in our DFT code, 4 runs (279 to 280 atoms): 738 to 2,580 s each on 32 vCPUs (AMD EPYC, Intel Xeon).", "HSE06 relaxation in our DFT code, 2 runs (279 atoms): 858 to 883 s each on 32 vCPUs (AMD EPYC).", "HISS single point with a search for lower states in our DFT code, 3 runs (279 atoms): 59 to 94 s each on one H100.", "HISS single point with a search for lower states in our DFT code (280 atoms): 731 s on 32 vCPUs (AMD EPYC).", "TASK single point with a search for lower states in our DFT code, 3 runs (279 atoms): 14 to 16 s each on one H100.", "TASK single point with a search for lower states in our DFT code (280 atoms): 152 s on 16 vCPUs (AMD EPYC).", "HSE06 single point with a search for lower states in our DFT code, 3 runs (279 atoms): 41 to 181 s each on one H100.", "r²SCAN relaxation in our DFT code (280 atoms): 13 s on one H100.", "HSE06 relaxation in our DFT code, 4 runs (559 to 560 atoms): 33 to 90 s each on one H100."]}